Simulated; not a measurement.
{"formula": "Hf3Au4Al2", "space_group": "C2/m", "property": "Mössbauer parameters", "of": {"nucleus": "197Au"}, "method": {"name": "r²SCAN", "program": "dft", "known_error": "Those of linear gold(I) were 11 to 38% too small, and those of square-planar gold(III) up to 1.9 mm/s off, most of all where the measured one is near zero."}, "notes": ["Spin–orbit coupling is left out, which can move the gradients at and beside Hf and Au. In our tests it moved some heavy elements' by next to nothing, and Bi's in Bi₂Se₃ by over half.", "The line was fitted to shifts from −1.47 to +2.45 mm/s, so one outside that range may be further off."], "structure": {"cell": {"a": 9.979, "b": 4.562, "c": 8.408, "beta": 122.51}, "sites": [["Hf", "2a", 0, 0, 0], ["Hf", "4i", 0.3371, 0, 0.3266], ["Au", "4i", 0.0698, 0, 0.3945], ["Au", "4i", 0.2944, 0, 0.9464], ["Al", "4i", 0.3853, 0, 0.7147]], "relaxed_in": "r²SCAN", "starting_structure": "a calculated one from the Alexandria database"}, "values": {"sites": {"Au1": {"isomer_shift_mm_per_s": null, "quadrupole_splitting_mm_per_s": 2.79, "Vzz_1e21_V_per_m2": 26.2, "asymmetry": 0.13, "Vzz_axis": "towards a neighbouring Al"}, "Au2": {"isomer_shift_mm_per_s": null, "quadrupole_splitting_mm_per_s": 2.8, "Vzz_1e21_V_per_m2": 26.1, "asymmetry": 0.27, "Vzz_axis": "at 90° to its shortest bond (to Al)"}}}, "ground_state": {"method": "r²SCAN", "program": "dft", "energy_above_hull_meV_per_atom": 53, "magnetic_order": "none"}, "notes_on_the_results": {"notes": ["The parameters are for atoms at rest. Velocities are for the γ ray of 77.3 keV. The splitting has the sign of eQVzz, for the ground level's tabulated quadrupole moment Q of +547 mb (Stone, IAEA, INDC(NDS)-0833, 2021). A site's number counts its element's sites in the structure's order.", "At Au1 the isomer shift comes out as +4.28 mm/s.", "At Au2 the isomer shift comes out as +4.35 mm/s.", "By Löwdin's projections in the DFT code, Au1's d orbitals hold 9.51 electrons, and dxy + dx²−y² − (dxz + dyz)/2 − dz² is −0.06, with z along the axis of Vzz; Au2's d orbitals hold 9.51 electrons, and dxy + dx²−y² − (dxz + dyz)/2 − dz² is −0.05, with z along the axis of Vzz. These counts move charge from anions to cations, so they compare only between sites with like neighbours, and to about 0.03 electron. A positive imbalance makes Vzz more positive, but uneven p orbitals, which aren't counted, often outweigh it.", "The isomer shift is against a source in Pt, from the density at the nucleus by a straight line that is fitted to the measured shifts of 12 sites. It misses those by nearly a fifth of their range, so the shift isn't given as a value."]}, "run_times": {"this_property": ["r²SCAN single point with electric field gradients (9 atoms, 2,592 k-points): 61 s on 16 vCPUs (Intel Xeon).", "r²SCAN single point with electric field gradients on a coarser k-mesh as a check (9 atoms, 1,176 k-points): 2.2 min on 4 vCPUs (Intel Xeon).", "r²SCAN single point (9 atoms, 576 k-points): 20 s on 16 vCPUs (AMD EPYC).", "Together these used 30 vCPU-minutes."]}}